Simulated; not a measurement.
{"step": "Ta((CH3)3CNH)N* + H* → TaN* + (CH3)3CNH2*", "face": "ε-TaN(10-11)", "about": "Part of a network of reactions for the thermal atomic layer deposition of TaN on itself. The slab was cut from the crystal at rev-vdW-DF2's lattice (a = 5.210, c = 2.913 Å), and is 9.2 Å thick, with its lowest 58% of atoms held and N outermost. In rev-vdW-DF2 it had the lowest surface energy of 12 endings with the film's own formula, of 4 low-index faces that aren't polar, each in its smallest cell. In rev-vdW-DF2's tests of this slab with Cl, CO and an adatom, a finer k-mesh than the energies' moved an energy of adsorption by up to 0.02 eV (0.7%), a wider cell (where the site was the same) by 0.006 eV (0.3%), and more held layers by 0.03 eV (1.1%), where the percentages are of those energies' mean size. Vibrations are taken on a rigid slab, so by the reduced mass the stretch of a bond to one of its N, other than H's, can be a quarter or more too low. The film is taken to be this form of the crystal, though it may grow in another, or be amorphous.", "method": "Plane-wave PAW DFT in our DFT code. rev-vdW-DF2 made the structures and vibrations, from starts that learned potentials proposed, and r²SCAN+rVV10, optB88-vdW and RPBE are single points on those structures. optB88-vdW is close kin to rev-vdW-DF2, so their agreement shows little, and RPBE has no dispersion, so it binds large fragments too weakly. A star marks what is adsorbed. Each fragment is alone in its cell on a clean face, where a film that grows is crowded and rough. Energies are electronic, with no zero-point energy unless they say so. The slab is Ta48N48, with its lowest 56 atoms held, in a cell of 1.12 nm² by 27.5 Å, with a dipole correction. Its k-mesh is 2×2 shifted for structures and 3×3 shifted for energies, which are extrapolated from a Gaussian smearing of 0.2 eV. Each energy had a search for lower electronic states. rev-vdW-DF2's also tested for a magnet, and the other methods have spin only where it found one. Reactants and products are each at their lowest found, and apart, from runs that aren't among those timed here.", "search": "The learned potential PET-MAD began 36 scans and 80 guesses with the bonds half made, and refined the lowest.", "known_errors": ["Against 9 binding energies of H, O and small molecules on Ru, Rh and Ir, derived from measurements, the mean absolute error was 0.33 eV (29% of the mean size) in rev-vdW-DF2, 0.49 (43%) in r²SCAN+rVV10, 0.33 (29%) in optB88-vdW and 0.29 (25%) in RPBE. In rev-vdW-DF2, all of them were too strong. RPBE's error is mostly that of NH₃ and two alkanes, which it binds too weakly or not at all. In rev-vdW-DF2, 7 differences between them of over 0.2 eV (0.61 on average) were 25% off, and 100% had the right sign. So rev-vdW-DF2 missed our pass mark (0.2 eV and 25%, with differences under 50% off and 85% right in sign). Trends between faces are barely tested. No measured case had a halogen, a precursor or a large ligand, or was on Mo or a compound.", "In all 26 whole reactions that were checked against tabulated enthalpies (of metal halides, carbonyls and RuO₄), all four methods put the way from the gaseous precursor to the film too far uphill, by a mean 1.6 to 1.9 eV a molecule (47% to 57% of the mean size). Their spread doesn't show this error, and how it's shared among the steps is unknown.", "A random 162 steps were searched again on PET-MAD alone, about three times as hard and from another seed. In rev-vdW-DF2 its top was over 0.1 eV lower (about 14% of a typical barrier) in 24, and that much higher in 11. Only 10 of the lower ones were converged saddles that lead to the products, and those were at most 0.5 eV lower.", "As a test of the program alone, VASP made r²SCAN+rVV10 single points on the same structures for 1099 steps of smaller fragments without spin. Its barriers differed from our DFT code's by a mean 0.004 eV (0.6% of their mean size), and by at most 0.03."], "outcome": "Its barrier is unknown, which doesn't show that the step is slow. The search with the potential found no path from these reactants to these products.", "reaction_energy_eV": {"rev-vdW-DF2": 1.08, "r²SCAN+rVV10": 1.16, "optB88-vdW": 0.97, "RPBE": 0.67, "range": "0.49 eV, 51% of their mean size (0.19 eV without RPBE)", "signs": "agree"}, "run_times": ["a search for a fragment's poses with the learned potential PET-MAD (113 atoms): 837 s on 16 vCPUs (AMD EPYC).", "a search for a step's saddles with the learned potential PET-MAD (114 atoms): 4,104 s on 16 vCPUs (AMD EPYC)."]}